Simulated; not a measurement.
{"formula": "PtHg", "space_group": "P4/mmm", "property": "the elastic constants, and the bulk, shear and Young's moduli, in HSE06", "method": {"name": "small strains in HSE06, starting from the crystal as relaxed in HSE06", "program": "dft", "run_in": "HSE06", "as_run": ["The DFT code strained the relaxed crystal in HSE06. Its stresses are corrected for a coarse k-mesh by runs of r²SCAN. r²SCAN has next to no gap there, so that correction is rough."], "in_general": "The crystal is relaxed in HSE06, with D3 dispersion if its ground state is in HSE06+D3 or has layers, chains or molecules, and strained slightly along each independent direction, in its magnetic order. Each cell's atoms are relaxed on a coarse k-mesh, and r²SCAN's change of stress on a fine one corrects for that, except in magnetic, correlated or nearly gapless insulators. The moduli are Hill's means at 0 K. The DFT code relaxes the crystal and each strained cell's atoms, and gives the stresses. Our own scripts combine them and fit the constants.", "caveats": ["Those differ slightly, which adds to the error of any difference between the runs, and can by itself fail a check."]}, "caution": "Some of these results are doubtful; see the notes after them.", "values": {"bulk_modulus_in_HSE06_in_GPa": 163, "shear_modulus_in_HSE06_in_GPa": 43, "Young's_modulus_in_HSE06_in_GPa": 118}, "structure": {"cell": {"a": 3, "c": 3.894}, "sites": [["Pt", "1a", 0, 0, 0], ["Hg", "1d", 0.5, 0.5, 0.5]], "relaxed_in": "HSE06", "starting_structure": "a measured one from the Crystallography Open Database"}, "notes_on_the_results": {"notes": ["The DFT code strained the relaxed crystal in HSE06. Its stresses are corrected for a coarse k-mesh by runs of r²SCAN. r²SCAN has next to no gap there, so that correction is rough.", "Elastic constants in GPa (atoms relaxed under strains of about 2%, x along a and y in the plane of a and b): C₁₁ = 239, C₁₂ = 110, C₁₃ = 139, C₃₃ = 212, C₄₄ = 47.4, C₆₆ = 27.4.", "A polycrystal, by Hill's mean: bulk modulus 163 GPa, shear modulus 42.8 GPa, Young's modulus 118 GPa, Poisson's ratio 0.38.", "With 1,944 k-points on the coarse mesh in place of 1,372, the bulk and shear moduli are 162 and 41.9 GPa, and single strains' stiffnesses move by up to 5%.", "Held at the hybrid's lattice and not its own, and with its atoms relaxed, r²SCAN gives a bulk modulus of 167 GPa and a shear modulus of 37.7 GPa."], "on_the_method": {"caveats": ["With 1,944 k-points on the coarse mesh in place of 1,372, the bulk and shear moduli are 162 and 41.9 GPa, and single strains' stiffnesses move by up to 5%."]}}, "run_times": {"this_calculation": ["r²SCAN relaxation in a fixed cell for the elastic constants, 5 runs (2 atoms, 15,309 k-points, 1 step): 5 to 24 s each on 16 vCPUs, summing to 83 s.", "HSE06 relaxation in a fixed cell for the elastic constants, 4 runs (2 atoms, 1,372 k-points, 1 step): 41 to 77 s each on 16 vCPUs, summing to 3.7 min.", "r²SCAN single point for the elastic constants, 8 runs (2 atoms): from 8 s to 12 s (both of those: 1,372 k-points) on 4 vCPUs, summing to 84 s.", "r²SCAN single point for the elastic constants, 2 runs (2 atoms, 15,309 k-points): 9 to 14 s each on 16 vCPUs (AMD EPYC).", "r²SCAN single point for the elastic constants, 2 runs (2 atoms, 15,309 k-points): 31 s each on 4 vCPUs (AMD EPYC).", "HSE06 single point for the elastic constants, 4 runs (2 atoms, 1,944 k-points): 47 s to 4.7 min each on 16 vCPUs (AMD EPYC), summing to 8.8 min.", "Together these used 4.0 vCPU-hours."]}}